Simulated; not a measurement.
{"formula": "Ba5NiAu", "space_group": "C2/c", "property": "Mössbauer parameters", "of": {"nucleus": "197Au"}, "method": {"name": "r²SCAN", "program": "dft", "known_error": "Those of linear gold(I) were 11 to 38% too small, and those of square-planar gold(III) up to 1.9 mm/s off, most of all where the measured one is near zero. These runs use the DFT code's usual PAW data, as the ground state did."}, "notes": ["The hyperfine field rests on the calculated magnetic order, leaves out its orbital and dipolar parts, which can be as large, and isn't given as a value. It has hardly been tested at this nucleus, and may be several times off.", "Spin–orbit coupling is left out, which can move the gradients at and beside Au. In our tests it moved some heavy elements' by next to nothing, and Bi's in Bi₂Se₃ by over half.", "The gradients are those of the magnetic state, whose order, uneven filling of the orbitals or slight distortion can give a site a gradient or an asymmetry that the structure's symmetry forbids.", "The line was fitted to shifts from −1.47 to +2.45 mm/s, so one outside that range may be further off."], "caution": "The crystal's structure or ground state is in some doubt; see the notes after the results.", "structure": {"cell": {"a": 12.004, "b": 10.176, "c": 11.783, "beta": 109.15}, "sites": [["Ba", "4e", 0, 0.7344, 0.25], ["Ba", "8f", 0.1076, 0.3143, 0.1473], ["Ba", "8f", 0.1888, 0.0324, 0.5104], ["Ni", "4c", 0.25, 0.25, 0], ["Au", "4e", 0, 0.0547, 0.25]], "relaxed_in": "r²SCAN", "starting_structure": "a calculated one from the Alexandria database"}, "values": {"sites": {"Au": {"isomer_shift_mm_per_s": null, "quadrupole_splitting_mm_per_s": -3.3, "Vzz_1e21_V_per_m2": -31.0, "asymmetry": 0.17, "Vzz_axis": "at 87° to its shortest bond (to Ba)", "contact_hyperfine_field_T": null}}}, "ground_state": {"method": "r²SCAN", "program": "dft", "energy_above_hull_meV_per_atom": null, "magnetic_order": "ferromagnetic", "kind_of_order_is_decided_in_this_method": false}, "notes_on_the_results": {"notes": ["The parameters are for atoms at rest. Velocities are for the γ ray of 77.3 keV. The splitting has the sign of eQVzz, for the ground level's tabulated quadrupole moment Q of +547 mb (Stone, IAEA, INDC(NDS)-0833, 2021).", "At Au the isomer shift comes out as +7.95 mm/s.", "At Au the calculation gives a contact hyperfine field of −26.6 T, counted as positive along the crystal's net spin moment.", "By Löwdin's projections in the DFT code, Au's d orbitals hold 9.70 electrons, and dxy + dx²−y² − (dxz + dyz)/2 − dz² is −0.03, with z along the axis of Vzz. These counts move charge from anions to cations, so they compare only between sites with like neighbours, and to about 0.03 electron. A positive imbalance makes Vzz more positive, but uneven p orbitals, which aren't counted, often outweigh it.", "The isomer shift is against a source in Pt, from the density at the nucleus by a straight line that is fitted to the measured shifts of 12 sites. It misses those by nearly a fifth of their range, so the shift isn't given as a value.", "The remaining notes are on the crystal's structure and ground state.", "The magnetic order is undecided, since a rougher run with opposed spins, which are slight within the atomic spheres, ended near or below parallel spins and wasn't followed up. DFT often gives a metal weak moments that the real one lacks, so this one's may not be real.", "We don't give the energy above the hull, which is in doubt."]}, "run_times": {"this_property": ["r²SCAN single point with electric field gradients (14 atoms, 300 k-points, spin-polarised): 7.4 min on 16 vCPUs (Intel Xeon).", "r²SCAN single point with electric field gradients on a coarser k-mesh as a check (14 atoms, 147 k-points, spin-polarised): 3.9 min on 16 vCPUs (Intel Xeon).", "r²SCAN single point, 2 runs (14 atoms, 147 k-points, spin-polarised): 91 s to 5.2 min each on 16 vCPUs (AMD EPYC).", "Together these used 4.8 vCPU-hours."]}}